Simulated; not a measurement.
{"formula": "K2TiSi3O9", "space_group": "R3", "property": "dielectric response", "method": {"name": "r²SCAN perturbation theory, at 0 K", "program": "dft", "known_error": "In our tests against measurements, in r²SCAN, electronic permittivities under 5, in transition metals' compounds, were typically 10% off (4 crystals), and static ones under 20 were 4% off (85, mostly measured at room temperature)."}, "notes": ["The indices and the reflectance, at normal incidence, hold well below the gap and above the vibrations, and the polarisability is by Clausius and Mossotti's relation. A single permittivity is a mean over directions, and the single index and the reflectance follow from the mean electronic permittivity. The principal indices are listed lowest first, and the birefringence is their spread.", "Tensors have x along a and y in the plane of a and b, and a Born tensor is that of the atom at its site's listed position, with a row for each direction of the field. An element's sites are numbered in the structure's order.", "The listed frequencies are harmonic, at Γ and transverse, with each degenerate set given once. Stability away from Γ wasn't calculated.", "The static permittivity is for a cell that keeps its shape, so it leaves out any part from a piezoelectric strain.", "The remaining notes are on the crystal's structure and ground state.", "In a wide-gap oxide of Ti, V, Nb, Ta, Mo or W, the gap in r²SCAN is typically 0 to 15% below the measured edge of absorption, by our tests."], "values": {"static_permittivity": 9.83, "electronic_permittivity": 2.81, "ionic_permittivity": 7.02, "refractive_index": 1.68, "principal_refractive_indices": [1.638, 1.694, 1.694], "birefringence": 0.056, "reflectance_below_the_gap": 0.064, "electronic_polarisability_Å3_per_formula_unit": 19.3, "static_permittivity_tensor": [[9.27, 0, 0], [0, 9.27, 0], [0, 0, 10.9]], "electronic_permittivity_tensor": [[2.87, 0, 0], [0, 2.87, 0], [0, 0, 2.68]], "born_charges_e": [{"site": "K1", "mean": 1.2, "tensor": [[1.09, 0.01, 0], [-0.01, 1.09, 0], [0, 0, 1.42]]}, {"site": "K2", "mean": 1.21, "tensor": [[1.24, 0.03, -0.06], [0.03, 1.2, -0.06], [-0.08, -0.1, 1.2]]}, {"site": "Ti1", "mean": 5.25, "tensor": [[5.51, 0.48, 0], [-0.48, 5.51, 0], [0, 0, 4.72]]}, {"site": "Ti2", "mean": 5.29, "tensor": [[5.62, -0.01, 0], [0.01, 5.62, 0], [0, 0, 4.63]]}, {"site": "Si1", "mean": 3.4, "tensor": [[2.75, -0.16, 0.17], [0.19, 4.25, 0.36], [-0.09, 1.04, 3.19]]}, {"site": "Si2", "mean": 3.35, "tensor": [[2.72, -0.11, 0.18], [0.03, 4.17, 0.68], [-0.1, 0.93, 3.16]]}, {"site": "O1", "mean": -1.81, "tensor": [[-1.44, -0.15, -0.62], [-0.18, -1.7, -0.26], [-0.61, -0.45, -2.28]]}, {"site": "O2", "mean": -2.1, "tensor": [[-1.3, 0.64, 0.13], [0.69, -3.32, -0.78], [0.21, -0.94, -1.69]]}, {"site": "O3", "mean": -2.07, "tensor": [[-3.11, 0.82, -0.79], [0.6, -1.5, 0.4], [-0.85, 0.46, -1.6]]}, {"site": "O4", "mean": -1.78, "tensor": [[-1.46, -0.15, -0.61], [-0.21, -1.66, -0.26], [-0.71, -0.28, -2.22]]}, {"site": "O5", "mean": -2.04, "tensor": [[-2.81, -0.63, 1.02], [-0.54, -1.62, 0.52], [0.96, 0.54, -1.68]]}, {"site": "O6", "mean": -2.08, "tensor": [[-3.21, -0.51, 1.01], [-0.52, -1.33, 0.33], [1.03, 0.41, -1.69]]}], "infrared_active_frequencies_cm-1": [53, 64, 68, 92, 98, 110, 117, 122, 141, 142, 154, 163, 187, 188, 199, 219, 232, 243, 255, 268, 280, 289, 302, 313, 321, 340, 347, 362, 368, 380, 384, 431, 453, 481, 488, 504, 521, 523, 525, 542, 542, 583, 691, 734, 764, 797, 898, 909, 921, 936, 957, 965, 967, 999, 1001, 1014, 1034, 1119], "permittivity_that_each_adds": [0.36, 0.47, 0.54, 0.08, 0.47, 0.01, 0.3, 0.13, 0.01, 0.0, 0.3, 0.1, 0.0, 0.01, 0.0, 0.02, 0.02, 0.02, 0.06, 0.79, 0.34, 0.42, 0.17, 0.11, 0.34, 0.0, 0.06, 0.0, 0.29, 0.0, 0.0, 0.01, 0.24, 0.14, 0.13, 0.05, 0.08, 0.01, 0.03, 0.04, 0.12, 0.0, 0.02, 0.0, 0.04, 0.0, 0.0, 0.26, 0.01, 0.15, 0.1, 0.11, 0.01, 0.03, 0.0, 0.0, 0.01, 0.0], "other_optical_frequencies_cm-1": [], "highest_polar_longitudinal_frequency_cm-1": 1119}, "structure": {"cell": {"a": 10.049, "c": 14.774}, "sites": [["K", "3a", 0, 0, 0], ["K", "9b", 0.0054, 0.7733, 0.5002], ["Ti", "3a", 0, 0, 0.2759], ["Ti", "3a", 0, 0, 0.758], ["Si", "9b", 0.0696, 0.3445, 0.3305], ["Si", "9b", 0.1189, 0.35, 0.8298], ["O", "9b", 0.0325, 0.3564, 0.2235], ["O", "9b", 0.045, 0.1763, 0.3516], ["O", "9b", 0.0783, 0.8943, 0.8352], ["O", "9b", 0.0885, 0.3867, 0.7255], ["O", "9b", 0.179, 0.1272, 0.1967], ["O", "9b", 0.1848, 0.092, 0.6827]], "relaxed_in": "r²SCAN", "starting_structure": "a measured one from the Crystallography Open Database"}, "ground_state": {"method": "r²SCAN", "program": "dft", "energy_above_hull_meV_per_atom": 5, "magnetic_order": "none"}, "notes_on_the_results": {"notes": ["Of the 7.02 that the ions add to the mean permittivity, 0.79 comes from the vibration at 268 cm⁻¹ (kinetic energy 56% O, 31% Ti and 12% Si). The lowest vibration that adds 0.1 or more is at 53 cm⁻¹ (44% O, 36% K and 18% Si), and adds 0.36. The polar vibrations' mean frequency, weighted by what each adds and taken over inverse squares, is 118 cm⁻¹.", "The lowest optical vibration's kinetic energy is 44% O, 36% K and 18% Si, and the highest one's 61% O and 39% Si.", "The remaining notes are on the crystal's structure and ground state.", "The crystal lies 5 meV per atom above another structure of this formula, a measured one (COD 9007381) in space group P6_3/m."]}, "run_times": {"this_property": ["r²SCAN DFPT Γ-point phonons, permittivity and Born charges with their ground state (30 atoms, 3×3×3 k-mesh, further k-points of its own for the field's response): 70 s on 16 vCPUs (Intel Xeon)."]}}